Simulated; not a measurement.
{"formula": "NbW4Mo5", "space_group": "P4/mmm", "property": "relaxed structure and formation energy", "method": {"name": "r²SCAN", "program": "dft", "known_error": "On alloys and other crystals with few anions or none in our tests, it missed measured formation enthalpies by 0.05 eV per atom and volumes by 1.5% on average. Its competing phases and elements may have used any of our builds. Put on one zero, their energies agreed within 0.13 meV per atom in nine of ten, but about one magnetic run in fifty ended in another state."}, "notes": ["A learned potential took the relaxation's first steps, and DFT finished it. No distortion of lower symmetry was looked for, except any that an order of spins or orbitals brings, so the crystal may be unstable against one.", "The values with spin–orbit coupling rest on a further run, with no atom moved. All the others leave it out.", "The hull is built from a list of measured and predicted phases of these elements, in the same method. Most of those were relaxed by a learned potential and then loosely by DFT, which in a few left the potential's cell as it was.", "In our tests the cohesive energies of 22 transition metals missed by 0.4 eV per atom on average, and a compound carries its elements' errors in proportion.", "The states at the Fermi level are averaged over about 0.1 eV.", "A label such as W1 counts that element's sites, in the structure's order.", "The formation energy is relative to bcc Nb, bcc W and bcc Mo.", "Our list of phases has no other structure of this formula, so none was compared."], "structure": {"cell": {"a": 3.169, "c": 15.88}, "sites": [["Nb", "1a", 0, 0, 0], ["W", "2g", 0, 0, 0.2015], ["W", "2g", 0, 0, 0.4006], ["Mo", "1d", 0.5, 0.5, 0.5], ["Mo", "2h", 0.5, 0.5, 0.1037], ["Mo", "2h", 0.5, 0.5, 0.3018]], "relaxed_in": "r²SCAN", "before_relaxation": {"source": "a calculated one from the Alexandria database", "space_group": "P4/mmm", "cell": {"a": 3.181, "c": 15.991}, "sites": [["Nb", "1a", 0, 0, 0], ["W", "2g", 0, 0, 0.2014], ["W", "2g", 0, 0, 0.4005], ["Mo", "1d", 0.5, 0.5, 0.5], ["Mo", "2h", 0.5, 0.5, 0.1035], ["Mo", "2h", 0.5, 0.5, 0.3017]]}}, "values": {"formation_energy_eV_per_atom": -0.043, "energy_above_hull_meV_per_atom": 8, "cohesive_energy_eV_per_atom": 6.69, "band_gap_eV": 0.0, "states_at_fermi_level_per_eV_per_atom": 0.51, "unenhanced_sommerfeld_coefficient_mJ_per_K2_per_mol_of_atoms": 1.21, "density_g_per_cm3": 13.62, "volume_Å3_per_atom": 15.95, "magnetic_order": "none", "formation_energy_with_spin_orbit_eV_per_atom": -0.035, "band_gap_with_spin_orbit_eV": 0.0, "states_at_fermi_level_with_spin_orbit_per_eV_per_atom": 0.5, "dimensions_of_bonding": 3, "is_polar": false, "nearest_neighbours_Å": {"W–Mo": 2.73, "Nb–Mo": 2.78}, "neighbours": {"Nb": "8 Mo at 2.78 Å, 4 Nb at 3.17 Å and 2 W at 3.20 Å", "W1": "8 Mo (4 at 2.73 and 4 at 2.75 Å), 5 W (1 at 3.16 and 4 at 3.17 Å) and 1 Nb at 3.20 Å", "W2": "8 Mo at 2.74 Å and 6 W (2 at 3.16 and 4 at 3.17 Å)", "Mo1": "8 W at 2.74 Å and 6 Mo (2 at 3.15 and 4 at 3.17 Å)", "Mo2": "4 W at 2.73 Å, 4 Nb at 2.78 Å and 6 Mo (1 at 3.15, 4 at 3.17 and 1 at 3.29 Å)", "Mo3": "8 W (4 at 2.74 and 4 at 2.75 Å) and 6 Mo (2 at 3.15 and 4 at 3.17 Å)"}, "lowest_mixture_of_other_formulas": [{"formula": "NbW5Mo6", "space_group": "Immm", "share_of_atoms": 0.9, "formation_energy_eV_per_atom": -0.044, "structure_is_from": "Alexandria"}, {"formula": "NbWMo2", "space_group": "Fm-3m", "share_of_atoms": 0.1, "formation_energy_eV_per_atom": -0.107, "structure_is_from": "OQMD"}], "energy_above_that_mixture_meV_per_atom": 8}, "notes_on_the_results": {"notes": ["The relaxed crystal is itself among the listed phases, one from Alexandria.", "No lower state came from starting with parallel spins."]}, "run_times": {"relaxation_and_ground_state": ["The learned potential PET-MAD, first guess at the structure, which DFT may not use (10 atoms): 10 s on 4 vCPUs (AMD EPYC).", "r²SCAN single point, 5 runs (10 atoms): from 10 s (50 k-points, spin-polarised) to 19 s (256 k-points, spin-polarised, light settings) on 4 vCPUs (AMD EPYC), summing to 74 s.", "r²SCAN relaxation (10 atoms, 288 k-points, 5 steps): 7 s on 16 vCPUs (AMD EPYC).", "r²SCAN single point with band energies (10 atoms, 288 k-points, bands at 162 k-points): 8 s on 16 vCPUs (AMD EPYC).", "r²SCAN single point with density of states (10 atoms, 162 k-points, 1,296-point k-mesh for the density of states): 20 s on 4 vCPUs (AMD EPYC).", "r²SCAN+SOC single point with density of states (10 atoms, 162 k-points, 1,296-point k-mesh for the density of states): 23 s on 16 vCPUs (AMD EPYC).", "Together these used 17 vCPU-minutes."]}}